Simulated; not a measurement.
{"formula": "La2WO6", "space_group": "P2_12_12_1", "property": "large polarons", "method": {"name": "r²SCAN, by Fröhlich's model and Feynman's solution of it, from the band masses, the Born charges and the vibrations at Γ", "program": "dft", "known_error": "In our tests on six simple semiconductors and halides, the electrons' coupling lay within 20% of the value that follows from measurements in five (listed by Devreese, arXiv:cond-mat/0004497) and was half of it in CuCl (whose measured phonon we took from memory), and holes, edges of d or f bands and compounds of Pb, Bi or Po weren't tested."}, "notes": ["Spin–orbit coupling is left out. Where an edge is made of the levels of W, other than s levels, it can change that carrier's mass severalfold, and the other values change with the mass.", "Masses are in electron masses, at the polar phonons' energy from each band edge, and α is the Fröhlich coupling. The model leaves out short-range forces, which can trap a carrier whatever its α.", "Here k is in the reciprocal vectors of the cell that is given.", "The remaining notes are on the crystal's structure and ground state.", "A crystal with this formula and space group has been made, but this one began from another, predicted structure, and needn't have the same arrangement of atoms.", "In a wide-gap oxide of Ti, V, Nb, Ta, Mo or W, the gap in r²SCAN is typically 0 to 15% below the measured edge of absorption, by our tests."], "caution": "Some of these results are doubtful; see the notes after them.", "structure": {"cell": {"a": 5.473, "b": 9.418, "c": 10.378}, "sites": [["La", "4a", 0.0276, 0.1051, 0.4583], ["La", "4a", 0.0241, 0.2202, 0.8657], ["W", "4a", 0.0413, 0.4963, 0.3555], ["O", "4a", 0.0647, 0.8527, 0.0211], ["O", "4a", 0.1727, 0.9513, 0.2771], ["O", "4a", 0.1803, 0.6343, 0.2455], ["O", "4a", 0.2041, 0.6359, 0.8245], ["O", "4a", 0.2151, 0.1099, 0.0606], ["O", "4a", 0.2526, 0.5884, 0.4897]], "relaxed_in": "r²SCAN", "starting_structure": "a calculated one from the Alexandria database"}, "values": {"electron_frohlich_coupling": null, "electron_polaron_binding_meV": null, "electron_polaron_mass_m_e": null, "hole_frohlich_coupling": null, "hole_polaron_binding_meV": null, "hole_polaron_mass_m_e": null, "mean_longitudinal_polar_phonon_meV": 66}, "ground_state": {"method": "r²SCAN", "program": "dft", "energy_above_hull_meV_per_atom": 0, "magnetic_order": "none"}, "notes_on_the_results": {"notes": ["ε∞ is 4.41 and ε₀ is 21.8, and 1/ε∞ − 1/ε₀, as a mean over directions, is 0.181. The longitudinal polar modes that screen most lie between 25 and 90 meV. One mean stands for them only roughly.", "Electrons, at the zone-boundary point k = (0, 0.5, 0.5): the conductivity mass is 6.8, and α uses ⟨√m⟩² = 10, over 2 bands. Summed over the polar modes, α is 8.49, and with a mean phonon of 66 meV the length √(ħ/2mω) is 2.4 Å. The polaron is bound by 698 meV, and its mass is 1200. With the band's anisotropy, the coupling is taken to add to the polaron's mass as α = 10.91 would in a round band. The bands' mixing, which is left out, would make the polaron heavier. By direction and band, the masses run from about 3.2 to 74 or more, so one mass stands for them only roughly. The polaron's binding and mass are unsure, since so strongly coupled a carrier may well trap itself and hop, which a large polaron's model doesn't describe. None of these numbers for the electrons counts as a value, since in r²SCAN another valley at a point near k = (0, 0.22, 0), or a flat stretch of the band, lies within 0.05 eV of their edge, and the model leaves that out.", "Holes, at the zone-boundary point k = (0, 0.5, 0.5): the conductivity mass is 9.4, and α uses ⟨√m⟩² = 10, over 2 bands. Summed over the polar modes, α is 8.59, and with a mean phonon of 66 meV the length √(ħ/2mω) is 2.4 Å. The polaron is bound by 711 meV, and its mass is 660. The bands' mixing, which is left out, would make the polaron heavier. By direction and band, the masses run from about 4.5 to 22 or more, so one mass stands for them only roughly. The polaron's binding and mass are unsure, since so strongly coupled a carrier may well trap itself and hop, which a large polaron's model doesn't describe. None of these numbers for the holes counts as a value, since in r²SCAN another valley at a point near k = (0.17, 0, 0), or a flat stretch of the band, lies within 0.05 eV of their edge, and the model leaves that out."]}, "run_times": {"this_property": ["r²SCAN DFPT Γ-point phonons, permittivity and Born charges with their ground state (36 atoms, 24 k-points, further k-points of its own for the field's response): 2.5 min on 16 vCPUs (AMD EPYC).", "r²SCAN single point with band energies, 6 runs (36 atoms, 24 k-points): from 7 s (bands at 7 k-points) to 44 s (bands at 56 k-points) on 16 vCPUs (AMD EPYC), summing to 1.8 min.", "Together these used 69 vCPU-minutes."]}}